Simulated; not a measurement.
{"material": "amorphous SiO₂/largely crystalline HfO₂ with an oxide layer of 75% V and 25% W", "family": "dipole layers between amorphous silica and largely crystalline hafnia", "design": {"dopant": "W", "codopant": "V", "share": 75}, "added_cations_1e14_per_cm2": {"V": 5.44, "W": 1.81}, "method": "Learned potentials made this structure. NEP89 quenched the two films, and PET-MAD relaxed them, and then, with every mass set to 25 u, melted the middle of the stack at 5000 K, held it at 3200 K for 4.5 ps, cooled it to 1400 K in 9 ps and then to 100 K, and relaxed it. r²SCAN at 500 eV (PAW, Γ point, dipole correction) then relaxed it for up to 12 steps, towards 0.12 eV/Å. Atoms tagged 0 stayed where the potentials put them, and those tagged 2 moved as one body. The undoped stacks' and crystalline oxides' values were calculated beforehand in the DFT code, with the same PAW files. A threshold shift is the vacuum step of a blank, which is the same stack with a layer of HfO₂, less this stack's.", "check_against_measurements": "This method missed its check: for six elements, differences between mean shifts were 0.32 V off, where 0.25 was allowed and predicting no change gives 0.44. That supports a large change's direction, and not its size. The other quantities are unchecked. No measured shift was compared for V. No measured shift was compared for W.", "limits": "There is no silicon channel, gate metal or fixed charge, and the layer was put at the interface by hand. The potentials have no explicit long-range electrostatics. PET-MAD's energies favour large dipoles more than r²SCAN's do, so it probably exaggerates differences between layers. The slab's free faces can set its gap. The melt's height is fixed by an assumed volume for each oxide, which the added thickness mostly repeats.", "note": "This is one small glass. Its step scatters from glass to glass by 0.6 to 1.2 V, depending on the layer, so only the mean of many is a prediction. A state's shares are as the DFT code divides it among the atoms, and another division would give other shares.", "zero_of_the_shifts": "The blank only adds HfO₂ to HfO₂, which should shift nothing, yet its vacuum step lies 0.26 ± 0.05 V from that of the stack with no layer, for an unknown cause. So the zero of these shifts is unsure by about that much, and those from the blank were mostly more negative than the measured ones. This layer's mean shift is negative from the blank and positive from the stack with no layer, so the calculation doesn't show which way it moves a threshold.", "threshold_shift_of_all_cells_V": {"mean": -0.19, "standard_error": 0.072, "cells": 119, "mean_from_the_stack_with_no_layer": 0.081}, "r2SCAN": {"vacuum_step_hafnia_less_silica_eV": 0.385, "slab_gap_eV": 0.788, "highest_filled_state_shares": {"Si": 0.0, "O": 0.96, "Hf": 0.04, "V": 0.0, "W": 0.0}, "lowest_empty_state_shares": {"Si": 0.03, "O": 0.27, "Hf": 0.0, "V": 0.7, "W": 0.0}, "threshold_shift_V": -2.302, "largest_force_left_eV_per_angstrom": 0.312, "dopants": {"V": {"effective_coordination_number": 3.85, "oxygen_bond_angstrom": 1.706, "share_of_its_oxygens_on_Si": 0.27, "share_of_its_oxygens_on_Hf": 0.59}, "W": {"effective_coordination_number": 4.4, "oxygen_bond_angstrom": 1.837, "share_of_its_oxygens_on_Si": 0.2, "share_of_its_oxygens_on_Hf": 0.6}}, "Si_O_Si_bridges": 43, "oxygens_on_one_Si": 10, "O_O_bonds": 0}, "structure_from_the_learned_potentials": {"cell_angstrom": [10.5, 10.5, 30.0], "elements": "Si Si O O Si O Si O O O O O Si O O O Si O O O O Si O O Si O O O O O Si O O O O O O Si O O Si O O O Si O O O O O O Si O Si O O O Si O Si Si O Si Si Si Si Si O Si O Si O O O O Hf O Hf O O Hf O O Hf Hf Hf O Hf Hf O Hf O O O O O O O O Hf Hf O O O Hf Hf O Hf O O O O O Hf O O Hf Hf O O O Hf O O O O O Hf O O O Hf Hf O O O O Hf Hf Hf O O O O V O O O O O W O O O V O O O W V O O O O O O O O O O V V V", "tags": "11101100101010010100111100111001100011101110011100100000011110100000011022212222111112112111122221212221221222112112221111211121112221221121212111111111111111111111111111111", "positions_angstrom": [[8.404, 8.379, 11.747], [0.454, 5.966, 10.435], [9.95, 8.91, 11.53], [8.092, 8.083, 7.688], [0.284, 3.099, 8.938], [7.486, 9.541, 11.051], [3.524, 4.917, 7.713], [3.116, 3.634, 6.769], [1.696, 8.89, 13.047], [4.098, 6.416, 5.222], [4.279, 3.144, 11.395], [0.769, 2.7, 5.792], [9.216, 8.597, 14.646], [2.774, 8.664, 6.192], [2.64, 6.227, 7.354], [7.678, 1.356, 9.609], [5.498, 5.743, 5.854], [0.556, 4.579, 9.552], [1.29, 6.825, 5.266], [4.812, 10.078, 5.786], [1.766, 9.463, 10.315], [4.957, 4.621, 11.721], [9.861, 7.055, 9.91], [3.85, 0.366, 10.666], [6.309, 0.128, 5.98], [5.06, 5.32, 7.36], [1.821, 6.758, 10.415], [4.055, 5.972, 11.554], [3.514, 5.112, 9.323], [6.863, 2.955, 7.423], [2.055, 2.389, 6.749], [5.201, 2.069, 9.214], [4.44, 9.875, 16.106], [10.346, 6.828, 7.607], [1.585, 2.335, 8.307], [8.13, 5.674, 8.701], [8.414, 8.659, 15.996], [7.418, 0.651, 11.058], [6.046, 1.246, 11.621], [6.619, 6.899, 5.798], [9.468, 4.644, 12.469], [10.299, 2.136, 10.148], [7.726, 6.998, 11.125], [3.594, 10.123, 8.221], [2.75, 7.057, 5.961], [0.704, 8.092, 18.235], [6.187, 4.866, 10.65], [3.921, 8.054, 9.836], [6.418, 1.572, 5.221], [9.166, 7.465, 5.366], [8.615, 1.134, 12.072], [3.431, 10.082, 6.614], [10.021, 4.987, 5.855], [7.791, 7.989, 6.08], [2.642, 0.963, 6.25], [6.151, 4.342, 5.246], [6.517, 0.387, 7.565], [0.972, 9.447, 11.745], [8.266, 8.31, 13.356], [3.299, 9.606, 9.754], [4.762, 1.72, 10.748], [9.66, 3.036, 7.776], [7.63, 5.534, 10.344], [9.029, 7.041, 8.527], [10.364, 6.546, 5.996], [6.956, 3.012, 5.79], [6.589, 1.735, 8.45], [8.534, 3.008, 5.394], [9.867, 3.431, 6.201], [0.112, 5.704, 12.008], [3.386, 6.528, 10.201], [7.341, 9.453, 5.527], [6.001, 7.389, 24.773], [8.394, 9.138, 22.766], [3.194, 0.388, 24.721], [5.73, 3.341, 19.954], [5.672, 2.139, 22.962], [9.81, 0.385, 23.251], [6.001, 0.389, 24.774], [3.144, 9.14, 22.764], [8.816, 5.622, 20.621], [3.762, 4.614, 15.852], [4.618, 2.048, 18.774], [5.492, 0.193, 19.385], [3.768, 3.332, 17.467], [7.145, 9.138, 24.351], [8.253, 5.914, 16.711], [0.205, 10.249, 18.45], [4.559, 7.389, 23.247], [5.218, 4.716, 13.334], [3.101, 9.16, 20.62], [9.303, 0.33, 20.987], [8.048, 2.656, 18.562], [5.672, 5.638, 22.961], [3.143, 2.14, 22.764], [0.752, 0.385, 24.777], [3.143, 5.642, 22.764], [2.576, 6.06, 13.971], [8.442, 3.89, 24.725], [4.114, 8.124, 17.047], [1.897, 5.636, 24.352], [6.001, 3.89, 24.775], [0.422, 9.137, 22.964], [4.727, 2.255, 16.07], [7.146, 5.638, 24.352], [1.896, 2.136, 24.351], [4.796, 6.912, 15.268], [7.146, 2.138, 24.352], [0.751, 3.887, 24.779], [3.192, 3.888, 24.72], [3.187, 6.745, 18.338], [5.969, 7.865, 17.485], [8.393, 2.14, 22.767], [3.618, 5.746, 20.245], [9.642, 7.408, 21.212], [3.193, 7.389, 24.723], [9.809, 7.386, 23.252], [4.56, 3.89, 23.247], [1.415, 9.887, 19.972], [2.474, 0.548, 14.53], [1.131, 10.157, 16.695], [7.847, 7.63, 17.642], [0.421, 5.636, 22.965], [9.806, 3.833, 21.127], [7.871, 2.862, 15.838], [9.005, 9.202, 18.69], [0.421, 2.137, 22.967], [8.694, 2.227, 20.577], [1.756, 6.559, 20.349], [0.084, 1.895, 19.206], [0.753, 7.386, 24.776], [1.898, 9.135, 24.351], [9.809, 3.886, 23.252], [6.708, 1.576, 20.381], [8.442, 7.389, 24.726], [8.442, 0.387, 24.724], [4.289, 0.186, 21.032], [8.428, 8.955, 20.629], [4.561, 0.39, 23.249], [8.971, 4.51, 15.654], [5.671, 9.139, 22.961], [4.803, 4.665, 18.696], [8.393, 5.641, 22.767], [10.368, 7.374, 14.737], [7.984, 1.746, 17.154], [6.375, 0.6, 14.583], [10.203, 9.889, 14.444], [10.31, 3.214, 12.7], [4.282, 7.414, 21.019], [6.61, 9.327, 20.157], [1.187, 6.463, 18.583], [2.438, 8.189, 15.588], [10.131, 5.634, 18.978], [7.383, 4.189, 20.552], [0.87, 3.068, 18.175], [1.326, 5.998, 16.71], [9.356, 0.866, 17.102], [8.536, 4.927, 13.717], [1.554, 9.683, 14.944], [10.168, 1.773, 11.803], [10.272, 3.676, 17.07], [4.378, 4.062, 21.148], [8.636, 4.468, 11.068], [3.999, 9.361, 18.767], [6.571, 0.624, 17.417], [2.044, 4.307, 18.76], [0.374, 4.81, 14.74], [0.839, 0.606, 12.086], [7.767, 6.973, 19.574], [2.018, 2.215, 17.305], [4.175, 5.573, 14.553], [1.168, 6.243, 15.024], [5.473, 0.71, 15.889]]}, "structure_after_r2SCAN": {"cell_angstrom": [10.5, 10.5, 30.0], "elements": "Si Si O O Si O Si O O O O O Si O O O Si O O O O Si O O Si O O O O O Si O O O O O O Si O O Si O O O Si O O O O O O Si O Si O O O Si O Si Si O Si Si Si Si Si O Si O Si O O O O Hf O Hf O O Hf O O Hf Hf Hf O Hf Hf O Hf O O O O O O O O Hf Hf O O O Hf Hf O Hf O O O O O Hf O O Hf Hf O O O Hf O O O O O Hf O O O Hf Hf O O O O Hf Hf Hf O O O O V O O O O O W O O O V O O O W V O O O O O O O O O O V V V", "tags": "11101100101010010100111100111001100011101110011100100000011110100000011022212222111112112111122221212221221222112112221111211121112221221121212111111111111111111111111111111", "positions_angstrom": [[8.346, 8.374, 11.716], [0.438, 5.922, 10.468], [9.822, 9.02, 11.333], [8.092, 8.083, 7.688], [0.272, 3.064, 8.951], [7.339, 9.554, 11.184], [3.524, 4.917, 7.713], [3.116, 3.634, 6.769], [1.59, 8.671, 12.842], [4.098, 6.416, 5.222], [4.159, 3.142, 11.229], [0.769, 2.7, 5.792], [9.333, 8.383, 14.627], [2.774, 8.664, 6.192], [2.64, 6.227, 7.354], [7.625, 1.327, 9.643], [5.498, 5.743, 5.854], [0.53, 4.532, 9.584], [1.29, 6.825, 5.266], [4.812, 10.078, 5.786], [1.685, 9.458, 10.195], [4.98, 4.542, 11.533], [9.874, 7.014, 9.906], [3.787, 0.338, 10.65], [6.309, 0.128, 5.98], [5.06, 5.32, 7.36], [1.818, 6.692, 10.471], [4.153, 5.954, 11.507], [3.488, 5.104, 9.314], [6.863, 2.955, 7.423], [2.055, 2.389, 6.749], [5.159, 2.016, 9.152], [4.724, 9.536, 15.878], [10.346, 6.828, 7.607], [1.585, 2.335, 8.307], [8.13, 5.674, 8.701], [8.46, 8.332, 15.937], [7.331, 0.662, 11.117], [5.957, 1.312, 11.604], [6.619, 6.899, 5.798], [9.446, 4.599, 12.488], [10.271, 2.05, 10.113], [7.657, 7.027, 11.007], [3.594, 10.123, 8.221], [2.75, 7.057, 5.961], [1.51, 7.811, 18.075], [6.171, 4.794, 10.436], [3.871, 8.044, 9.823], [6.418, 1.572, 5.221], [9.166, 7.465, 5.366], [8.559, 1.174, 12.08], [3.431, 10.082, 6.614], [10.021, 4.987, 5.855], [7.791, 7.989, 6.08], [2.642, 0.963, 6.25], [6.151, 4.342, 5.246], [6.517, 0.387, 7.565], [0.884, 9.389, 11.629], [8.434, 8.086, 13.294], [3.244, 9.587, 9.731], [4.683, 1.698, 10.681], [9.66, 3.036, 7.776], [7.607, 5.527, 10.302], [9.029, 7.041, 8.527], [10.364, 6.546, 5.996], [6.956, 3.012, 5.79], [6.589, 1.735, 8.45], [8.534, 3.008, 5.394], [9.867, 3.431, 6.201], [0.068, 5.684, 12.032], [3.378, 6.515, 10.213], [7.341, 9.453, 5.527], [6.578, 6.853, 24.459], [8.971, 8.602, 22.452], [3.771, -0.148, 24.407], [6.291, 2.832, 19.601], [6.249, 1.603, 22.648], [10.388, -0.151, 22.937], [6.578, -0.147, 24.459], [3.721, 8.604, 22.45], [9.282, 5.114, 20.359], [4.304, 4.431, 15.745], [5.055, 1.586, 18.431], [5.877, -0.262, 19.004], [4.224, 2.962, 17.196], [7.722, 8.602, 24.037], [8.525, 5.523, 16.782], [0.596, 9.798, 18.497], [5.136, 6.853, 22.932], [5.428, 4.491, 13.09], [3.574, 8.579, 20.356], [9.768, -0.243, 20.476], [8.33, 2.355, 18.274], [6.249, 5.102, 22.647], [3.72, 1.604, 22.45], [1.329, -0.151, 24.463], [3.72, 5.106, 22.45], [2.747, 5.6, 13.865], [9.019, 3.353, 24.411], [4.332, 7.738, 16.745], [2.474, 5.1, 24.037], [6.578, 3.354, 24.461], [0.999, 8.601, 22.649], [5.062, 1.92, 15.699], [7.723, 5.102, 24.038], [2.474, 1.6, 24.037], [4.972, 6.794, 14.785], [7.723, 1.601, 24.038], [1.328, 3.35, 24.465], [3.769, 3.352, 24.406], [3.684, 6.2, 18.087], [6.099, 7.168, 17.097], [8.97, 1.604, 22.453], [4.169, 5.22, 20.013], [10.112, 6.912, 20.905], [3.77, 6.853, 24.408], [10.386, 6.85, 22.938], [5.137, 3.353, 22.933], [1.955, 9.549, 19.904], [2.585, 0.187, 14.35], [1.391, 9.856, 16.593], [7.956, 7.29, 17.593], [0.998, 5.1, 22.651], [10.325, 3.328, 20.804], [8.427, 2.339, 15.542], [9.674, 8.401, 18.543], [0.998, 1.601, 22.652], [9.163, 1.743, 20.277], [2.365, 6.33, 20.183], [0.552, 1.514, 18.971], [1.33, 6.85, 24.462], [2.475, 8.599, 24.036], [10.386, 3.35, 22.938], [7.18, 0.994, 20.035], [9.019, 6.853, 24.412], [9.02, -0.149, 24.41], [4.905, -0.451, 20.736], [8.782, 8.365, 20.344], [5.138, -0.146, 22.934], [9.237, 4.197, 15.64], [6.248, 8.603, 22.647], [5.339, 4.198, 18.435], [8.97, 5.104, 22.452], [10.592, 7.296, 14.771], [8.357, 1.315, 16.926], [6.584, 0.15, 14.175], [10.242, 9.74, 14.442], [10.352, 3.176, 12.596], [4.917, 6.873, 20.718], [7.234, 8.807, 19.086], [1.742, 6.129, 18.444], [2.592, 7.849, 15.316], [10.662, 5.322, 18.795], [7.889, 3.593, 20.422], [1.321, 2.725, 17.982], [1.745, 5.649, 16.524], [9.628, 0.33, 17.174], [8.563, 4.755, 13.786], [1.613, 9.387, 14.845], [10.148, 1.707, 11.781], [10.671, 3.345, 16.933], [4.955, 3.524, 20.844], [8.578, 4.486, 11.102], [4.365, 8.888, 18.48], [6.9, 0.274, 16.996], [2.521, 3.927, 18.631], [0.459, 4.714, 14.623], [0.817, 0.538, 12.077], [8.036, 6.439, 19.518], [2.439, 1.941, 17.009], [4.433, 5.324, 14.336], [1.405, 6.07, 14.92], [5.757, 0.34, 15.526]]}, "run_times": ["melt and quench of 2 cells with the learned potential PET-MAD, 64 runs (173 atoms): 3,516 to 6,441 s each on 4 vCPUs (AMD EPYC).", "r²SCAN relaxation, 128 runs (173 atoms): 107 to 1,546 s each on 16 vCPUs (AMD EPYC, Intel Xeon).", "HSE06 single point, 4 runs (173 atoms): 647 to 3,188 s each on 16 vCPUs (AMD EPYC, Intel Xeon)."]}